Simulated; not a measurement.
{"title": "Diffusion of La through Ru₂Al₃, by Al vacancies", "series": ["Guests in Ru₂Al₃, on the Al site", "La in intermetallic compounds, on a host atom's site"], "method": "Plane-wave PAW DFT in our DFT code, in a neutral periodic cell of the ideal crystal, of fixed size, at 0 K, with no zero-point energy or spin–orbit coupling. The learned potential PET-MAD-S 1.6 proposed starting structures, and gives none of the values. r²SCAN relaxed them with quicker settings: a 2×2×2 k-mesh, a smearing of 0.2 eV, coarser grids, larger cores for a host's late metals, and plane waves that fade out around 390 eV. r²SCAN's energies are single points at those structures, on a 5×5×5 mesh (interpolated from a coarser one) with that cutoff at 450 eV and a search for lower electronic and magnetic states, and are extrapolated from a smearing of 0.1 eV to none. PBEsol, RPBE and optB86b-vdW gave single points on the coarse mesh, with spin only where r²SCAN has moments and with those structures stretched to each one's own lattice, and take r²SCAN's correction for the mesh.", "search": "The potential found 21 forms and tried 101 paths between them. r²SCAN then made 29 relaxations, screened the saddles that could matter by single points, and made 8 climbing-image elastic bands, from bent starts. No saddle's vibrations were calculated. The search allows one vacancy, within 5.0 Å of the guest, and at most one host atom on a wrong site, so it leaves out clusters of vacancies. This is diffusion through the perfect lattice, while in a real film grain boundaries are often much faster.", "definitions": "The migration barrier is the highest saddle of the lowest path found on which the guest can travel without end, over the defect's lowest form. The pair has to travel as a whole, so the vacancy must also get round the guest, or leave it and come back. A binding energy is positive where the two attract. The activation energies are the highest saddle over the lone guest on its site, with and without the cost of making the vacancy, and hold at low temperature while few guests are paired. But where a vacancy costs less than the binding energy, most guests on these sites are paired in equilibrium, so the one with equilibrium vacancies counts from the pair, and equals the migration barrier. Clusters aren't allowed for. A guest that prefers another sort of site has to pay that difference too. A removed host atom goes to a reservoir at either of two limits. Each is where the host meets that pure element (hexagonal close-packed Ru; face-centred cubic Al) or, if that comes first, where the other element's vacancies cost nothing. Each method has its own limits, which are named as in r²SCAN. These are outer bounds, which ignore antisites, the host's other compounds and any that the guest would form. A relaxation volume is by how much the defect would swell the crystal at a fixed shape (which the bulk modulus also assumes), and directions are on the conventional cell's three axes.", "known_errors": "Against measurements, the main method's activation energies with equilibrium vacancies, taken at a pure element's chemical potential or midway between the two and not at these records' narrower limits, were 51% off on average (2.25 eV, and at worst 101% too high, for Mo in MoSi₂) for 10 cases in TiC, ZrC, NbC, NiAl, MoSi₂, TiSi₂, CoSi₂ and TiN, and 9 were too high. That misses our mark for the values. The other functionals erred alike. The cell's size and the search's limits explain a part. The rest, which wasn't tested, is probably that real samples are off stoichiometry, and diffuse by clusters of defects or along boundaries. So diffusion in a real film may be many decades faster. The barrier wasn't checked apart from the other terms. In tests, a final mesh 1.6 times as dense moved 9 barriers by 0.01 eV on average (0.4% of their size, and 0.03 eV at most), and 21 vacancies' formation energies by 0.03 eV on average (1.4% of their size, and 0.13 eV at most). Cells of twice the size moved 14 barriers by 0.09 eV on average (3.0% of their size, and 0.39 eV at most), and 12 vacancies' formation energies by 0.07 eV on average (2.3% of their size, and 0.29 eV at most). VASP in our DFT code's place moved 7 barriers by 0.01 eV on average (0.3% of their size, and 0.02 eV at most), and 4 vacancies' formation energies by 0.01 eV on average (0.3% of their size, and 0.02 eV at most). The search can miss a lower path or form. Of 53 routes that a test searched again, twice as hard and with other potentials, 4 ended with a saddle or a resting form over 0.1 eV lower, and 2 with one that much higher, by up to 23% of the barrier. Binding energies are less sure in proportion. The denser mesh moved 7 of them by 0.03 eV on average (9% of their size, and 0.06 eV at most), and the larger cells moved 10 by 0.04 eV (10%, and 0.14 eV at most).", "host": {"name": "Ru₂Al₃", "structure": "Os₂Al₃ type", "space_group": "I4/mmm (139)", "r²SCAN lattice constants, Å": [3.077, 3.077, 14.287], "r²SCAN bulk modulus, GPa": 194, "supercell": "125 sites, at least 13.01 Å from their images", "formation energy, eV per atom": {"r²SCAN": -0.77, "PBEsol": -0.67, "RPBE": -0.67, "optB86b-vdW": -0.67}, "r²SCAN mean Bader charges, e": {"Ru": -2.96, "Al": 1.98}, "r²SCAN chemical potentials, in eV from the pure elements'": {"Ru-rich": {"Ru": 0.0, "Al": -1.28}, "Al-rich": {"Ru": -1.91, "Al": 0.0}}}, "values": {"migration barrier, eV": {"r²SCAN": 2.71, "PBEsol": 2.42, "RPBE": 2.36, "optB86b-vdW": 2.38}, "vacancy's formation energy, eV": {"against pure Al": {"r²SCAN": 3.28, "PBEsol": 3.15, "RPBE": 2.89, "optB86b-vdW": 2.98}, "Ru-rich": {"r²SCAN": 2.0, "PBEsol": 2.03, "RPBE": 1.77, "optB86b-vdW": 1.87}, "Al-rich": {"r²SCAN": 3.28, "PBEsol": 3.15, "RPBE": 2.89, "optB86b-vdW": 2.98}}, "activation energy with equilibrium vacancies, eV": {"Ru-rich": {"r²SCAN": 3.0, "PBEsol": 2.97, "RPBE": 2.7, "optB86b-vdW": 2.82}, "Al-rich": {"r²SCAN": 4.28, "PBEsol": 4.08, "RPBE": 3.82, "optB86b-vdW": 3.93}}, "binding energy of the lowest pair, eV": {"r²SCAN": 1.71, "PBEsol": 1.48, "RPBE": 1.43, "optB86b-vdW": 1.43}, "activation energy at a fixed concentration of vacancies, eV": {"r²SCAN": 1.0, "PBEsol": 0.94, "RPBE": 0.93, "optB86b-vdW": 0.95}, "the path's highest hop that moves the guest": {"in which": "an atom of Al moves 2.98 Å and the guest moves 1.19 Å", "its top over the lowest pair, eV": {"r²SCAN": 2.71, "PBEsol": 2.42, "RPBE": 2.36, "optB86b-vdW": 2.38}}, "directions": "That barrier is for travel within the (0 0 1) plane or any equivalent. A vacancy that goes further than 5.0 Å from the guest wasn't tried, and might open more directions at that barrier.", "migration barrier in all three dimensions (an upper bound), eV": {"r²SCAN": 4.71, "PBEsol": 4.48, "RPBE": 4.14, "optB86b-vdW": 4.29}, "agreement": "r²SCAN, PBEsol, RPBE and optB86b-vdW put the migration barrier from 2.36 to 2.71 eV, a spread of 13% of r²SCAN's value."}, "rates": {"about": "Each is log₁₀ of a rate in s⁻¹, as ν exp(−E/kT) with that functional's energy. ν is 5.4 THz, the frequency in a sine-shaped well of the limiting hop's r²SCAN height, length and mass. That leaves out the entropy and the number of equivalent hops, which can add two or more decades, and an error of 0.1 eV is 0.75 decades at 400 °C.", "one pair's passages over the highest saddle": {"100 °C": {"r²SCAN": -23.9, "PBEsol": -19.9, "RPBE": -19.1, "optB86b-vdW": -19.4}, "400 °C": {"r²SCAN": -7.6, "PBEsol": -5.4, "RPBE": -4.9, "optB86b-vdW": -5.1}, "800 °C": {"r²SCAN": 0.0, "PBEsol": 1.4, "RPBE": 1.7, "optB86b-vdW": 1.6}}}, "the lowest form, in r²SCAN": {"form": "The guest lies off the sites, 1.34 Å from the nearest. Empty sites: Al (1.3 Å from the guest), Al (1.4 Å from the guest).", "guest's nearest atoms' distances, Å": {"Ru": [2.44, 2.44, 3.15, 3.15, 3.16, 3.16], "Al": [2.8, 2.8, 2.8, 2.8]}, "guest's Bader charge, e": 0.86, "guest's Bader volume, Å³": 18.8, "guest's moment, μB": 0.0, "relaxation volume, Å³": 7.5, "atoms around the guest (x y z from it, Å)": "Ru -0.80 0.80 2.16; Ru 0.79 -0.79 -2.17; Al -0.89 -2.52 -0.84; Al 2.52 0.89 -0.84; Al -2.53 -0.87 0.82; Al 0.87 2.53 0.82; Ru -0.83 -2.28 2.01; Ru 2.28 0.83 2.01; Ru -2.30 -0.81 -2.02; Ru 0.81 2.30 -2.02; Al 2.28 -2.28 -0.77; Al -2.29 2.29 0.76"}, "the highest saddle, in r²SCAN": {"on a hop in which": "an atom of Al moves 2.98 Å and the guest moves 1.19 Å", "guest's nearest atoms' distances, Å": {"Ru": [2.63, 2.65, 2.66, 2.69, 2.71], "Al": [2.78, 2.83, 2.84, 2.84, 3.02, 3.09, 3.15, 3.15]}, "guest's Bader charge, e": 0.59, "guest's Bader volume, Å³": 18.1, "guest's moment, μB": 0.0, "relaxation volume, Å³": 10.7, "atoms around the guest (x y z from it, Å)": "Ru 1.55 1.59 1.42; Ru 1.55 -1.56 1.49; Ru -1.60 -1.56 1.45; Ru -0.01 0.03 -2.69; Ru -1.61 1.62 1.45; Al 2.45 -1.01 -0.82; Al -1.69 -1.65 -1.55; Al 1.71 1.66 -1.54; Al -1.69 1.70 -1.53; Al -0.03 0.04 3.02; Al 0.03 -3.08 0.09; Al -3.15 0.03 0.14; Al -0.01 3.15 0.12"}, "path": {"about": "Energies here are r²SCAN's with the quicker settings, over form A, which is the lowest with the final ones. These hops can be repeated without end, and each round advances the guest by 1.54 Å along [1 0 0] on average.", "forms": {"A": {"energy, eV": 0.0, "form": "The guest lies off the sites, 1.34 Å from the nearest. Empty sites: Al (1.3 Å from the guest), Al (1.4 Å from the guest)."}, "B": {"energy, eV": 1.4, "form": "The guest is on a site of Al, 0.31 Å from its centre. Empty site: Al (2.8 Å from the guest)."}}, "hops": [{"from": "A", "to": "B", "in which": "an atom of Al moves 2.98 Å and the guest moves 1.19 Å", "top, eV": 2.63}, {"from": "B", "to": "A", "in which": "an atom of Al moves 2.98 Å and the guest moves 1.19 Å", "top, eV": 2.63}]}, "run_times": ["r²SCAN relaxation of the perfect supercell, in our DFT code (125 atoms): 48 s on 16 vCPUs (AMD EPYC).", "r²SCAN single points at the full cutoff, on the fine mesh with a search for lower electronic states, and on the coarse mesh, in our DFT code, 6 runs (124 to 125 atoms): 29 to 52 s each on one H100.", "single points in PBEsol, RPBE, optB86b-vdW, in our DFT code, 4 runs (124 to 125 atoms): 11 to 21 s each on one H100.", "relaxations of a reference crystal or molecule in each functional, in our DFT code, 8 runs (1 to 5 atoms): 5 to 53 s each on 8 vCPUs (AMD EPYC).", "a search for forms and paths with the learned potential PET-MAD-S 1.6, which only proposes structures (124 atoms): 1,514 s on 8 vCPUs (AMD EPYC).", "a stretch of the search for the lowest path, which is many r²SCAN relaxations and elastic bands, in our DFT code (124 atoms): 249 s on one H100.", "a search for single sites' forms with the learned potential PET-MAD-S 1.6, which only proposes structures, 2 runs (124 to 125 atoms): 143 to 643 s each on 4 vCPUs (AMD EPYC).", "r²SCAN relaxations of one site, in our DFT code, 2 runs (124 to 125 atoms): 101 to 258 s each on 8 vCPUs (AMD EPYC, AMD EPYC 9755)."]}